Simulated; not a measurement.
{"formula": "BaZrSiO5", "space_group": "C2/c", "property": "band gap", "method": {"name": "HSE06, without phonons or spin–orbit coupling, but for the values that name the coupling", "program": "dft"}, "notes": ["HSE06's band edges were sought on its k-mesh, at points where the ground state's bands lie at or near their edges, and where its own levels pointed to a narrower gap. So a place that symmetry doesn't fix is usually taken from those bands, and is only rough.", "Coordinates of k are in the reciprocal axes of the conventional cell."], "values": {"band_gap_eV": 5.65, "gap_type": "indirect", "valence_top_at": "near k = (0.47, 0.01, −0.09)", "conduction_bottom_at": "Γ", "least_direct_gap_eV": 5.85, "least_direct_gap_at": "Γ", "band_gap_with_spin_orbit_eV": 5.64}, "structure": {"cell": {"a": 7.049, "b": 9.432, "c": 7.565, "beta": 113.78}, "sites": [["Ba", "4e", 0, 0.335, 0.25], ["Zr", "4a", 0, 0, 0], ["Si", "4e", 0, 0.6879, 0.25], ["O", "4e", 0, 0.0684, 0.25], ["O", "8f", 0.0854, 0.2103, 0.6199], ["O", "8f", 0.1847, 0.4172, 0.8939]], "relaxed_in": "r²SCAN", "starting_structure": "a calculated one from the Alexandria database"}, "ground_state": {"method": "r²SCAN", "program": "dft", "energy_above_hull_meV_per_atom": 45, "band_gap_eV": 4.55, "magnetic_order": "none"}, "notes_on_the_results": {"notes": ["The gap with spin–orbit coupling is HSE06's, less the 0.01 eV that the coupling takes from the gap in r²SCAN on this structure."], "on_the_method": {"known_error": "In our tests on crystals other than halides to which it gave 4 to 6 eV, HSE06 missed 14 measured band gaps by 0.4 eV on average, nearly always too narrow, and 28 edges of absorption by as much, either way."}}, "run_times": {"this_property": ["HSE06 single point with band energies (16 atoms, 24 k-points, bands at 4 k-points): 16 s on 16 vCPUs (AMD EPYC).", "r²SCAN+SOC single point with band energies (16 atoms, 45 k-points, with a search for the band edges over many further k-points): 16 s on 16 vCPUs (AMD EPYC).", "Together these used 8.5 vCPU-minutes.", "Of these, the runs added for a study of the band edges with spin–orbit coupling (methods run: r²SCAN+SOC) used 4.3 vCPU-minutes.", "A calculation may also rest on runs that weren't added for it."]}}